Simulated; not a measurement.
{"formula": "RuIrO4", "space_group": "I4_1md", "property": "band gap", "method": {"name": "HSE06, without phonons or spin–orbit coupling", "program": "dft", "known_error": "In our one test on a magnet of a 4d or 5d metal HSE06's gap was about 2 eV wider than the measured one, and in 44 magnetic insulators of 3d metals it missed by 0.7 eV on average."}, "notes": ["HSE06 with spin–orbit coupling isn't set up here for magnets.", "Spin–orbit coupling, which is left out, may change this gap.", "An atomic sphere holds only a third to three quarters of a 4d or 5d ion's spin.", "Coordinates of k are in the reciprocal axes of the conventional cell.", "The remaining notes are on the crystal's structure and ground state.", "Without a U, r²SCAN can turn an insulating oxide or halide with moments into a metal.", "The magnetic orders were compared without spin–orbit coupling, which is strong on Ru, and can change which is lowest.", "r²SCAN can give a metal moments that are too large, or that the real one lacks, and can choose the wrong order."], "caution": "Some of these results are doubtful; see the notes after them.", "values": {"band_gap_eV": 0.5, "gap_type": "indirect", "valence_top_at": "zone-boundary point k = (1, 0, 0)", "conduction_bottom_at": "Γ", "least_direct_gap_eV": 1.03, "least_direct_gap_at": "zone-boundary point k = (1, 0, 0)", "band_gap_with_spin_orbit_eV": null, "sizes_of_the_largest_moments_within_atomic_spheres_μB": {"Ru": 1.01, "Ir": 0.38}}, "structure": {"cell": {"a": 6.344, "c": 6.286}, "sites": [["Ru", "4a", 0, 0, 0], ["Ir", "4a", 0, 0, 0.4986], ["O", "8b", 0, 0.1926, 0.7502], ["O", "8b", 0, 0.1926, 0.2484]], "relaxed_in": "r²SCAN", "starting_structure": "a calculated one from the Open Quantum Materials Database"}, "ground_state": {"method": "r²SCAN", "program": "dft", "energy_above_hull_meV_per_atom": 0, "band_gap_eV": 0.0, "band_gap_with_spin_orbit_eV": 0.0, "magnetic_order": "antiferromagnetic"}, "notes_on_the_results": {"notes": ["HSE06 can hold up moments and open a false gap in a compound of a 4d or 5d metal that is really a metal, as many ruthenates and molybdates are.", "The structure was relaxed as a metal's, since r²SCAN leaves it no gap.", "The remaining notes are on the crystal's structure and ground state.", "Spin–orbit coupling takes the ground state's density of states at the Fermi level from 0.23 to 0.28 per eV per atom."]}, "run_times": {"this_property": ["HSE06 single point with band energies, 2 runs (12 atoms, 5×5×5 k-mesh, spin-polarised): 53 s (bands at 7 k-points) and 70 s (bands at 3 k-points) on 16 vCPUs (AMD EPYC).", "PBEsol+U single point, 6 runs (12 atoms, 3×3×3 k-mesh, spin-polarised): 4 to 11 s each on 4 vCPUs (AMD EPYC), summing to 48 s.", "PBEsol+U search for the lowest filling of the orbitals (12 atoms, 3×3×3 k-mesh, spin-polarised, light settings): 13 s on 4 vCPUs (AMD EPYC).", "HSE06 single point with band energies (12 atoms, 5×5×5 k-mesh, bands at 8 k-points, spin-polarised): 2.9 min on 16 vCPUs (AMD EPYC).", "Together these used 83 vCPU-minutes."]}}